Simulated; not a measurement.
{"formula": "PtCu4Zn3", "space_group": "Pmma", "property": "electric field gradients and quadrupole couplings", "method": {"name": "r²SCAN", "program": "dft", "known_error": "These runs use's own PAW data, which differ from the ground state's."}, "notes": ["The gradients are for atoms at rest. Vzz is the tensor's principal value of largest size. A coupling is the size of eQVzz/h, for the isotope's tabulated quadrupole moment Q (Stone, IAEA, INDC(NDS)-0833, 2021). A site's number counts its element's sites in the structure's order.", "Spin–orbit coupling is left out, which can move the gradients at and beside Pt. In our tests it moved some heavy elements' by next to nothing, and Bi's in Bi₂Se₃ by over half.", "We haven't compared a gradient at Pt with measurement, so the known error doesn't cover it."], "caution": "Some of these results are doubtful; see the notes after them.", "structure": {"cell": {"a": 8.523, "b": 5.305, "c": 4.508}, "sites": [["Pt", "2a", 0, 0, 0], ["Cu", "4h", 0, 0.2557, 0.5], ["Cu", "4k", 0.25, 0.255, 0.1674], ["Zn", "2b", 0, 0.5, 0], ["Zn", "2e", 0.25, 0, 0.6575], ["Zn", "2f", 0.25, 0.5, 0.6541]], "relaxed_in": "r²SCAN", "starting_structure": "a calculated one from the Alexandria database"}, "values": {"sites": {"Pt": {"Vzz_1e21_V_per_m2": 5.04, "asymmetry": 0.66, "Vzz_axis": "towards a neighbouring Zn"}, "Cu1": {"Vzz_1e21_V_per_m2": 3.0, "asymmetry": 0.76, "isotope": "63Cu", "quadrupole_coupling_size_MHz": 16.0, "highest_NQR_line_MHz": 8.72}, "Cu2": {"Vzz_1e21_V_per_m2": 3.02, "asymmetry": 0.65, "isotope": "63Cu", "quadrupole_coupling_size_MHz": 16.0, "highest_NQR_line_MHz": 8.57}, "Zn1": {"Vzz_1e21_V_per_m2": -3.76, "asymmetry": 0.42, "isotope": "67Zn", "quadrupole_coupling_size_MHz": 11.1, "highest_NQR_line_MHz": 3.22}, "Zn2": {"Vzz_1e21_V_per_m2": 2.86, "asymmetry": 0.82, "isotope": "67Zn", "quadrupole_coupling_size_MHz": 8.44, "highest_NQR_line_MHz": 2.3}, "Zn3": {"Vzz_1e21_V_per_m2": 1.61, "asymmetry": 0.32, "isotope": "67Zn", "quadrupole_coupling_size_MHz": 4.76, "highest_NQR_line_MHz": 1.4}}}, "ground_state": {"method": "r²SCAN", "program": "dft", "energy_above_hull_meV_per_atom": 57, "magnetic_order": "none"}, "notes_on_the_results": {"notes": ["At Pt, a coarser mesh of k-points changes the gradient by 6%.", "By Löwdin's projections in the DFT code, Pt's d orbitals hold 9.35 electrons, and dxy + dx²−y² − (dxz + dyz)/2 − dz² is 0.00, with z along the axis of Vzz. These counts move charge from anions to cations, so they compare only between sites with like neighbours, and to about 0.03 electron. A positive imbalance makes Vzz more positive, but uneven p orbitals, which aren't counted, often outweigh it.", "The gradient at Pt is what is left of large parts that cancel.", "At Cu1, Cu2, Zn1, Zn2 and Zn3, a coarser mesh of k-points may change the gradient by up to a quarter, or by 0.04 × 10²¹ V/m² where it is small.", "Where the asymmetry is near 1, Vzz's sign and axis say little."]}, "run_times": {"this_property": ["r²SCAN single point with electric field gradients (16 atoms, 900 k-points): 3.0 min on 4 vCPUs (Intel Xeon).", "r²SCAN single point with electric field gradients on a coarser k-mesh as a check (16 atoms, 450 k-points): 44 s on 4 vCPUs (Intel Xeon).", "r²SCAN single point (16 atoms, 450 k-points): 63 s on 16 vCPUs (Intel Xeon).", "Together these used 32 vCPU-minutes."]}}